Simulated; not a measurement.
{"molecule": "Y(iPr-fmd)3", "what": "The cross section and rate for the ionisation of tris(N,N'-diisopropylformamidinato)yttrium by electrons, with its polarisability, in the gas", "formula": "C21H45N6Y", "ligands": {"iPr-fmd": "N,N'-diisopropylformamidinato"}, "about": "Each species is calculated as one molecule in vacuum, in its lowest form found. Molecules are chosen to fill series, and some have never been made.", "series": ["The ions of M(iPr-fmd)3, in the gas", "The ions of YX3, in the gas", "The ions of Y(iPr-fmd)ₙ, in the gas"], "method": {"structure": "The lowest form found of the neutral, a singlet, from starts that the learned potential OrbMol-v2 proposed. It was relaxed in ωB97X-D3(BJ), in PySCF.", "cross_section": "The binary-encounter-Bethe (BEB) model of Kim and Rudd (Phys. Rev. A 50, 3954), a formula with no fitted constant, on the binding and kinetic energies of Hartree–Fock orbitals from PySCF 2.15.1. Those are in def2-TZVP. The level with the largest share (72%) of the orbital that ωB97X-D3(BJ)'s ion lacks is moved to ωB97M-V's vertical ionisation energy, as is any that lies above that, and the others keep Hartree–Fock's energies, which are often too deep. The rates depend strongly on those levels, so they're rougher than the peak. It's the total over all the ions that a collision gives, but leaves out excitation followed by autoionisation. Orbitals of like energies are listed together. Atoms beyond Ne have that basis uncontracted, and SBKJC core potentials, after Huo and Kim (Chem. Phys. Lett. 319, 576). Ionisation from those cores is left out.", "dipole_and_polarisability": "ωB97M-V without its VV10 term, in PySCF, with all electrons in x2c-TZVPPall and diffuse functions. The polarisability is the electronic part alone, from the dipole in small static fields."}, "checks_against_measurements": ["On 1 measured peak cross section of a transition metal's compound, BEB on Hartree–Fock's levels is off by 0.30 Å² (2.0%), but that is too few to judge. BEB on G₀W₀'s levels is off by 9.7%.", "The rates, and the cross sections away from the peak, aren't checked.", "On 16 measured polarisabilities (of hydrides, halides, three metallocenes and OsO4), ωB97M-V is off by a mean of 0.31 Å³ (3.6%), which passes the limit of 6% that was set beforehand, as do its trends. It had no case like this one, so this counts as unchecked."], "vertical_ionisation_energy_eV": {"ωB97M-V": 7.21, "PBE0-D3(BJ)": 6.84, "r²SCAN-D4": 6.54, "B2GP-PLYP-D3(BJ)": 7.28}, "Hartree–Fock_orbitals_[binding_eV,kinetic_eV,electrons]": [[8.3, 46.0, 4, "moved to the ionisation energy"], [8.5, 45.1, 2], [10.6, 44.5, 4], [11.3, 42.4, 2], [11.8, 37.9, 6], [12.2, 36.6, 6], [12.9, 32.8, 6], [13.0, 36.1, 10], [13.3, 31.7, 4], [13.6, 30.7, 4], [14.2, 32.1, 12], [14.3, 28.4, 8], [14.6, 26.7, 4], [15.3, 28.9, 6], [15.9, 28.7, 12], [16.2, 27.1, 6], [17.9, 31.8, 12], [20.6, 33.7, 6], [20.8, 38.4, 6], [22.4, 41.0, 6], [25.1, 34.9, 12], [27.0, 42.2, 6], [28.4, 38.0, 6], [31.5, 46.7, 6], [32.8, 45.3, 4], [34.0, 48.9, 2], [34.1, 36.5, 2], [35.2, 39.7, 4], [59.2, 24.4, 2], [305.6, 435.9, 42], [422.1, 601.8, 12]], "BEB_cross_section_Å²": {"8 eV": 0.35, "10 eV": 1.51, "12 eV": 2.98, "15 eV": 8.48, "20 eV": 23.0, "30 eV": 45.2, "50 eV": 64.6, "70 eV": 69.2, "100 eV": 67.8, "200 eV": 54.3, "500 eV": 32.0, "1000 eV": 19.4}, "its_peak": {"eV": 76, "Å²": 69.4}, "BEB_rate_coefficient_for_Maxwellian_electrons_m³_per_s": {"kT = 2 eV": {"value": 2.1e-15, "with_the_methods'_highest_and_lowest_ionisation_energies": [2.1e-15, 2.9e-15]}, "kT = 3 eV": {"value": 1.4e-14, "with_the_methods'_highest_and_lowest_ionisation_energies": [1.4e-14, 1.7e-14]}, "kT = 5 eV": {"value": 8.6e-14, "with_the_methods'_highest_and_lowest_ionisation_energies": [8.6e-14, 9.3e-14]}, "kT = 10 eV": {"value": 4.6e-13, "with_the_methods'_highest_and_lowest_ionisation_energies": [4.5e-13, 4.7e-13]}}, "in_ωB97M-V": {"dipole_moment_D": 0.01, "mean_polarisability_Å³": 50.8}, "atoms_in_ωB97X-D3(BJ)_Å": "Y 0.000 0.000 0.000; C -2.332 1.833 2.984; C -2.664 0.429 2.476; C -3.863 0.453 1.524; N -1.511 -0.137 1.800; C -1.066 -1.334 2.127; N -0.100 -1.880 1.413; C 0.509 -3.129 1.832; C 1.930 -2.866 2.339; C 0.510 -4.122 0.670; H -3.191 2.285 3.505; H -1.478 1.805 3.678; H -2.063 2.484 2.137; H -2.924 -0.205 3.349; H -4.749 0.904 1.999; H -3.610 1.040 0.625; H -4.120 -0.567 1.198; H -1.498 -1.877 2.995; H -0.083 -3.564 2.663; H 2.526 -2.389 1.543; H 2.432 -3.800 2.640; H 1.914 -2.184 3.203; H 1.087 -3.710 -0.174; H -0.516 -4.315 0.321; H 0.967 -5.081 0.962; C -1.707 3.782 -0.684; C -1.162 2.944 -1.841; C 0.196 3.470 -2.315; N -1.035 1.559 -1.429; C -1.559 0.593 -2.158; N -1.319 -0.663 -1.834; C -1.995 -1.744 -2.527; C -3.023 -2.392 -1.596; C -0.970 -2.767 -3.018; H -1.815 4.841 -0.971; H -1.019 3.728 0.175; H -2.689 3.406 -0.359; H -1.876 3.010 -2.687; H 0.140 4.531 -2.610; H 0.936 3.370 -1.504; H 0.559 2.886 -3.175; H -2.195 0.834 -3.037; H -2.530 -1.336 -3.408; H -2.519 -2.766 -0.689; H -3.536 -3.237 -2.084; H -3.780 -1.657 -1.282; H -0.242 -2.296 -3.697; H -0.417 -3.185 -2.161; H -1.457 -3.600 -3.550; C 1.453 3.374 2.047; C 2.260 2.076 1.997; C 2.165 1.312 3.321; N 1.781 1.240 0.913; C 2.625 0.741 0.030; N 2.186 -0.121 -0.866; C 3.054 -0.577 -1.936; C 2.600 0.031 -3.266; C 3.047 -2.105 -1.994; H 1.798 4.030 2.863; H 1.538 3.924 1.097; H 0.388 3.147 2.217; H 3.324 2.334 1.819; H 2.784 0.402 3.289; H 1.121 1.004 3.497; H 2.496 1.931 4.171; H 3.694 1.043 0.042; H 4.091 -0.240 -1.734; H 2.649 1.130 -3.227; H 1.553 -0.253 -3.465; H 3.223 -0.319 -4.105; H 3.701 -2.479 -2.798; H 2.025 -2.469 -2.187; H 3.388 -2.534 -1.039", "run_times": ["ωB97X-D3(BJ) relaxations of a neutral species, with its vibrations, and its single points in four functionals and with spin–orbit coupling, and its ions at that structure, its Hartree–Fock orbitals and its dipole in small fields, in PySCF (73 atoms): 23,199 s on 60 vCPUs (Intel Xeon).", "ωB97X-D3(BJ) single points of a neutral and its cation, with the neutral's Hartree–Fock orbitals, in PySCF (73 atoms): 303 s on 60 vCPUs (Intel Xeon)."]}